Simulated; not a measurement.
{"material": "Ni(111) on CdF₂(111) (fluorite structure)", "family": "metal films on oxides and halides", "design": {"metal": "Ni(111)", "substrate": "CdF2(111)"}, "interface": "Ni(111) on CdF₂(111) (fluorite structure)", "metal_structure": "fcc", "model": "A clean film on a clean face, at 0 K. It is strained to a common cell with at least six of its atoms to a layer, and never to a smaller one or a multiple of that, even where the two lattices match, so it usually meets the face at many different sites. The work of adhesion is the work to part them, or twice the metal's surface energy if that is less. The contact angle follows from it by the Young–Dupré equation.", "method": "r²SCAN+rVV10 with PAW at 450 eV, in the DFT code. The learned potential PET-MAD searched for the face's reconstruction and the film's placing, and DFT relaxed the lowest that it found, with the ceramic's lower half held and the film's outer layers rigid. There is no dipole correction. Each material's crystal and surface energy, and an insulator's band edges, were calculated once beforehand, and aren't among this design's timed runs.", "check_against_measurements": {"summary": "The work of adhesion was compared with published wetting, mostly read at second hand (Harding 1970, Ogino 1973, Li 1992, Gladkikh 2015, and others). Nearly all is of liquid drops, whose works were divided by 0.78, the median ratio of the liquids' measured tensions to the calculated surface energies. On 46 pairs, changes were 0.73 J/m² off, against 0.84 for predicting none, but changes of substrate alone were no better than predicting none, and Fe, Co and Ni on silica came out about 1 J/m² too low. So the least change is supported only for a change of metal. A single contact angle, fitted to all pairs, does better, at 0.60. Pairs that reacted in the laboratory were left out, though some are allowed here, such as Ti on MgO. The angle was not scored, and the height and the barrier are unchecked. Three pairs that were found later, on Y₂O₃ and BaTiO₃, were missed by 0.4 to 0.6 J/m², and leave those figures nearly as they are. Only 16 of the listed crystals were compared, so the rest are unchecked, as are films of Sb, Bi and compounds.", "properties": {"work of adhesion": {"bar": "missed, with an error in a change of 0.73 J/m² where at most 0.45 was allowed, and 73% of signs right where 80% were needed", "least_change_taken_as_resolved": "0.8 J/m²"}}, "failed": {"a work of adhesion's change between two substrates": "an error in a change of 0.68 J/m², against a bar of 0.45 and 0.60 for predicting no change"}}, "warnings": ["A barrier below about 1 eV may be no barrier at all, since r²SCAN's Fermi level stops near its own conduction edge, which lies up to 0.8 eV below HSE06's.", "The pair was screened for reactions by a potential with no spin, which can miss this metal's."], "work_of_adhesion_J_per_m2": 0.94, "work_to_part_J_per_m2": 0.94, "work_to_part_before_sides_relax_J_per_m2": 1.01, "work_to_part_by_PET_MAD_J_per_m2": 0.71, "given_back_as_sides_relax_J_per_m2": {"film": 0.04, "ceramic": 0.02}, "contact_angle_degrees": 128, "metal_surface_energy_J_per_m2": 2.47, "ceramic_surface_energy_mean_of_both_faces_J_per_m2": 0.61, "first_layer_above_highest_ceramic_atom_angstrom": 2.09, "first_layer_to_nearest_ceramic_atom": {"Ni–F": {"least_angstrom": 2.14, "mean_angstrom": 2.54, "film_atoms": 7, "film_atoms_near_the_least": 3, "near_means_within_angstrom": 0.35}, "Ni–Cd": {"least_angstrom": 3.02, "mean_angstrom": 3.23, "film_atoms": 7, "film_atoms_near_the_least": 6, "near_means_within_angstrom": 0.35}}, "in_the_top_angstrom_of_a_cell_of_the_bare_face": "1 F and 1 Cd", "area_angstrom2": 37.4, "film_principal_strains": [0.0131, 0.0131], "angle_as_laid_between_film_shortest_in_plane_bond_and_face_shortest_repeat_degrees": 10.9, "k_mesh": [5, 5, 1], "electron_barrier_with_HSE06_edges_eV": 0.49, "ceramic_HSE06_gap_on_its_mesh_eV": 5.28, "barrier_range_over_the_middle_atoms_eV": 0.07, "barrier_definition": "The bulk's HSE06 conduction edge, lined up on the electrostatic potential at the slab's middle atoms, less the slab's r²SCAN+rVV10 Fermi level. The range is the span of those atoms' line-ups. That span is between single sites of a thin, relaxed slab, and isn't the mean's error. In 173 test designs the innermost atoms alone moved the mean by at most about 0.25 eV.", "bulk_HSE06_and_r2SCAN_edges_seconds_on_16_CPUs": 9, "crystals": ["CdF₂ is indexed in Fm-3m, with a = 5.364 Å, as DFT relaxed it. It started from the Crystallography Open Database's entry 9009006, which PET-MAD relaxed first."], "structure_relaxed_by_PET_MAD": {"cell_angstrom": [[0.0, 6.57, 0.0], [-5.69, -3.285, 0.0], [0.0, 0.0, 26.822]], "elements": ["F", "F", "F", "Cd", "Cd", "Cd", "F", "F", "F", "F", "F", "F", "Cd", "Cd", "Cd", "F", "F", "F", "F", "F", "F", "Cd", "Cd", "Cd", "F", "F", "F", "Ni", "Ni", "Ni", "Ni", "Ni", "Ni", "Ni", "Ni", "Ni", "Ni", "Ni", "Ni", "Ni", "Ni", "Ni", "Ni", "Ni", "Ni", "Ni", "Ni", "Ni", "Ni", "Ni", "Ni", "Ni", "Ni", "Ni", "Ni"], "positions_angstrom": [[-0.002, 2.188, 5.5], [-3.796, 2.188, 5.5], [-1.899, 5.473, 5.5], [-1.899, 1.092, 6.283], [-0.002, 4.377, 6.283], [-3.796, 4.377, 6.283], [-3.795, -0.002, 7.06], [-1.899, 3.282, 7.06], [-0.002, 6.568, 7.06], [-1.897, 1.094, 8.609], [-0.001, 4.379, 8.609], [-3.794, 4.379, 8.609], [-3.793, 0.0, 9.387], [-1.897, 3.285, 9.387], [0.0, 0.0, 9.387], [0.009, 2.219, 10.238], [-3.775, 2.166, 10.238], [-1.925, 5.468, 10.238], [-3.794, -0.006, 11.862], [-1.9, 3.284, 11.816], [-0.004, 6.571, 11.732], [0.002, 2.198, 12.514], [-3.79, 2.178, 12.512], [-1.909, 5.472, 12.516], [-1.809, 1.079, 13.355], [-0.033, 4.468, 13.352], [-3.864, 4.299, 13.36], [-5.16, 6.083, 15.461], [-4.33, 3.783, 15.317], [-3.553, 7.978, 15.46], [-6.826, 4.221, 15.316], [-5.959, 8.412, 15.317], [-8.404, 2.355, 15.46], [-7.602, 6.567, 15.461], [-4.901, 7.507, 17.377], [-4.084, 5.15, 17.377], [-3.284, 9.394, 17.367], [-6.527, 5.607, 17.367], [-5.707, 3.28, 17.268], [-8.141, 3.752, 17.376], [-7.315, 7.977, 17.367], [-4.625, 8.909, 19.32], [-3.812, 6.562, 19.32], [-2.999, 4.216, 19.32], [-6.25, 7.032, 19.32], [-5.438, 4.685, 19.32], [-7.876, 5.154, 19.32], [-7.063, 2.808, 19.32], [-5.167, 6.093, 21.322], [-4.354, 3.747, 21.322], [-3.541, 7.97, 21.322], [-6.792, 4.216, 21.322], [-5.98, 8.44, 21.322], [-8.418, 2.339, 21.322], [-7.605, 6.562, 21.322]]}, "structure_relaxed_by_DFT": {"cell_angstrom": [[0.0, 6.57, 0.0], [-5.69, -3.285, 0.0], [0.0, 0.0, 26.822]], "elements": ["F", "F", "F", "Cd", "Cd", "Cd", "F", "F", "F", "F", "F", "F", "Cd", "Cd", "Cd", "F", "F", "F", "F", "F", "F", "Cd", "Cd", "Cd", "F", "F", "F", "Ni", "Ni", "Ni", "Ni", "Ni", "Ni", "Ni", "Ni", "Ni", "Ni", "Ni", "Ni", "Ni", "Ni", "Ni", "Ni", "Ni", "Ni", "Ni", "Ni", "Ni", "Ni", "Ni", "Ni", "Ni", "Ni", "Ni", "Ni"], "positions_angstrom": [[-0.002, 2.188, 5.5], [-3.796, 2.188, 5.5], [-1.899, 5.473, 5.5], [-1.899, 1.092, 6.283], [-0.002, 4.377, 6.283], [-3.796, 4.377, 6.283], [-3.795, -0.002, 7.06], [-1.899, 3.282, 7.06], [-0.002, 6.568, 7.06], [-1.897, 1.094, 8.609], [-0.001, 4.379, 8.609], [-3.794, 4.379, 8.609], [-3.793, 0.0, 9.387], [-1.897, 3.285, 9.387], [0.0, 0.0, 9.387], [0.008, 2.21, 10.183], [-3.776, 2.179, 10.184], [-1.909, 5.466, 10.187], [-3.772, 0.01, 11.747], [-1.886, 3.281, 11.742], [0.018, 6.572, 11.68], [0.03, 2.212, 12.502], [-3.767, 2.178, 12.524], [-1.895, 5.478, 12.507], [-1.778, 1.073, 13.3], [-0.01, 4.449, 13.286], [-3.827, 4.336, 13.284], [-5.095, 6.136, 15.443], [-4.268, 3.813, 15.314], [-3.481, 8.018, 15.442], [-6.754, 4.271, 15.315], [-5.908, 8.458, 15.319], [-8.349, 2.391, 15.445], [-7.54, 6.61, 15.433], [-4.832, 7.559, 17.378], [-4.018, 5.197, 17.378], [-3.215, 9.429, 17.363], [-6.45, 5.665, 17.363], [-5.647, 3.336, 17.301], [-8.073, 3.798, 17.379], [-7.26, 8.029, 17.365], [-4.556, 8.958, 19.342], [-3.743, 6.611, 19.342], [-2.93, 4.265, 19.342], [-6.181, 7.081, 19.342], [-5.368, 4.734, 19.342], [-7.807, 5.204, 19.342], [-6.994, 2.857, 19.342], [-5.097, 6.142, 21.343], [-4.285, 3.796, 21.343], [-3.472, 8.019, 21.343], [-6.723, 4.265, 21.343], [-5.91, 8.489, 21.343], [-8.349, 2.388, 21.343], [-7.536, 6.611, 21.343]]}, "run_times": ["search of a film's placings with PET-MAD (55 atoms): 50 s on 16 vCPUs (AMD EPYC).", "r²SCAN+rVV10 relaxation of a slab, 5 runs (27 to 55 atoms): 30 to 1,478 s each on 16 vCPUs (AMD EPYC, Intel Xeon).", "r²SCAN+rVV10 levels of a slab (55 atoms): 156 s on 16 vCPUs (AMD EPYC)."]}